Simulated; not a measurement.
{"formula": "MgSn(AsO4)2", "space_group": "C2/m", "property": "effective masses", "method": {"name": "r²SCAN without spin–orbit coupling or phonons, as the bare bands' conductivity masses, averaged over each edge's carriers at 300 K", "program": "The DFT code and BoltzTraP2 26.3.1", "known_error": "In our tests against HSE06 with spin–orbit coupling, r²SCAN's mean masses were 8% off for the electrons of 12 semiconductors and 13% off for the holes of nine, which were mostly too light."}, "notes": ["A carrier's mass is the harmonic mean over directions.", "The distance to the next band is the least at one k-point, among the states within 0.1 eV of the edge.", "Values are capped at 50 mₑ. A heavier mass is only rough, and the interpolation's noise can make it far too light.", "Coordinates of k are in the reciprocal axes of the conventional cell.", "The remaining notes are on the crystal's structure and ground state.", "The gap in r²SCAN is typically 20 to 30% too narrow, by our tests."], "structure": {"cell": {"a": 8.145, "b": 5.498, "c": 6.575, "beta": 91.11}, "sites": [["Mg", "2a", 0, 0, 0], ["Sn", "2c", 0, 0, 0.5], ["As", "4i", 0.35, 0, 0.2505], ["O", "4i", 0.2416, 0, 0.0391], ["O", "4i", 0.246, 0, 0.4702], ["O", "8j", 0.0246, 0.2474, 0.7403]], "relaxed_in": "r²SCAN", "starting_structure": "a calculated one, made by putting other elements into a structure from the Materials Project or the Crystallography Open Database and relaxing it with the learned potential PET-OMat"}, "values": {"electron_mass_mₑ": 0.4, "electron_masses_by_direction_mₑ": {"along b": 0.32, "at 9° from a": 0.43, "at 9° from the normal to the ab plane": 0.48}, "electron_density_of_states_mass_mₑ": 0.4, "effective_density_of_conduction_states_at_300_K_per_cm3": 6.3e+18, "conduction_bottom_at": "Γ", "distance_to_the_next_conduction_band_eV": 2.68, "hole_mass_mₑ": 2.4, "hole_masses_by_direction_mₑ": {"along b": 0.92, "at 2° from the normal to the bc plane": 6.5, "at 2° from c": "over 50"}, "hole_density_of_states_mass_mₑ": 5.3, "effective_density_of_valence_states_at_300_K_per_cm3": 3e+20, "valence_top_at": "zone-boundary point k = (0, 0, 0.5)", "distance_to_the_next_valence_band_eV": 0.67}, "ground_state": {"method": "r²SCAN", "program": "dft", "energy_above_hull_meV_per_atom": 31, "magnetic_order": "none"}, "notes_on_the_results": {"notes": ["Holes, whose edge lies at the zone-boundary point k = (0, 0, 0.5): 0.92 mₑ along b, 6.52 at 2° from the normal to the bc plane and 81 at 2° from c, with a harmonic mean of 2.40. Their density-of-states mass, with all bands and valleys, is 5.27 mₑ. At the edge's own wavevector, the next band lies 0.74 eV lower. Among the states within 0.1 eV of the edge, that vertical distance falls to about 0.67 eV."]}, "run_times": {"this_property": ["r²SCAN single point with band energies (12 atoms, 60 k-points, bands at 101 k-points): 13 s on 4 vCPUs (AMD EPYC).", "r²SCAN single point with band energies, 4 runs (12 atoms, 60 k-points): from 10 s (bands at 285 k-points) to 15 s (bands at 253 k-points) on 16 vCPUs, summing to 49 s.", "BoltzTraP2, band interpolation and Boltzmann transport (12 atoms, 2 bands, 607 irreducible k-points): 6 s on 4 vCPUs (AMD EPYC).", "Together these used 14 vCPU-minutes."]}}